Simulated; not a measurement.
{"formula": "SiS", "space_group": "Cmc2_1", "property": "refractive index and optical absorption", "method": {"name": "r²SCAN+rVV10 by independent particles, moved to HSE06's gap, without excitons, local fields, phonons or spin–orbit coupling", "program": "dft", "known_error": "In our tests on 54 crystals with direct gaps over 1.2 eV, it missed the refractive index measured below the gap by 3% on average, while Abbe numbers were about a quarter too high, and absorption near the edge was often only half the measured."}, "notes": ["Coordinates of k are in the reciprocal axes of the conventional cell."], "caution": "Some of these results are doubtful; see the notes after them.", "values": {"refractive_index_at_long_wavelengths": 2.63, "electronic_permittivity": 6.96, "refractive_index_at_589_nm": 2.41, "refractive_index_at_589_nm_by_polarisation": {"along a": 2.68, "along b": 2.53, "along c": 2.04}, "birefringence_at_long_wavelengths": 0.478, "birefringence_at_589_nm": 0.641, "abbe_number": null, "onset_of_direct_absorption_at_1_per_μm_eV": 0.98, "onset_above_band_gap_eV": 0.15, "onset_of_direct_absorption_at_10_per_μm_eV": 4.02, "direct_absorption_at_589_nm_per_μm": 4.5, "efficiency_of_an_ideal_solar_cell_0.5_μm_thick_by_direct_absorption_percent": 24.5}, "structure": {"cell": {"a": 3.315, "b": 13.579, "c": 3.934}, "sites": [["Si", "4a", 0, 0.0483, 0], ["S", "4a", 0, 0.3506, 0.4758]], "relaxed_in": "r²SCAN+rVV10", "starting_structure": "a calculated one from the Alexandria database"}, "ground_state": {"method": "r²SCAN+rVV10", "program": "dft", "energy_above_hull_meV_per_atom": 76, "magnetic_order": "none"}, "notes_on_the_results": {"notes": ["Every transition is moved up by 0.49 eV, which makes the least direct gap 0.97 eV, as in HSE06. The band gap in HSE06 is 0.83 eV, and without phonons nothing is absorbed between the two.", "The transition across r²SCAN+rVV10's least direct gap, at the zone-boundary point k = (0, 1, 0), is weak: its Kane energy 2|p|²/m is 0.60 eV, as a mean over polarisations (0.00 along a, 0.00 along b and 1.8 along c). The first transition at that point whose mean Kane energy is 1 eV or more lies 1.93 eV higher.", "Some polarisation reaches 1 per μm at 0.97 eV, and at 3.46 eV all of them do, a spread of 2.49 eV. By axis, it is first reached at 3.46 eV along a, 3.11 eV along b and 0.97 eV along c.", "Up to 8 eV, the mean ε₂, smoothed, has peaks of 3.0 at 1.3 eV, 12 at 5.5 eV and 15 at 6.8 eV.", "Light of 589 nm lies above the direct gap, so the index there is the real part of a complex one, which we haven't tested and which can change fast with the wavelength. The mean index rises by 0.1042 from 656 to 486 nm, for an Abbe number of 13.6, which doesn't count, since the crystal absorbs at or near those wavelengths.", "The mean indices, the absorption, its onsets and the efficiency are from n and k averaged over the three principal polarisations, whose permittivities are the eigenvalues of the complex tensor. The electronic permittivity is the mean of those eigenvalues in the static limit, and so needn't be the mean index squared. At 589 nm the three polarisations have indices of 2.04, 2.53 and 2.68, and coefficients 4πk/λ of 13, 0.04 and 0.58 per μm. Where the polarisations differ much, a real film or powder can be far from their mean, depending on its grains' size and orientation.", "Sunlight (AM1.5G) offers 52.7 mA/cm² above the band gap of 0.83 eV, of which a film 500 nm thick on a mirror, with no reflection at its front, absorbs 48.6 by direct transitions. With only the radiative loss of a perfect absorber with that gap, a film's efficiency would be 24.5%. That is as uncertain as the absorption near the edge.", "The shift exceeds the gap that it corrects, so the strength of the absorption near the edge is uncertain. Local fields would lower the index and the absorption most for light polarised perpendicular to its layers. In our tests on four layered semiconductors, that index less the one within the layers was 0.2 to 0.6 too high, so a large birefringence may be half the real one, and a small one many times too small or of the wrong sign.", "The onsets share the error of HSE06's gap. In our tests on 27 semiconductors to which it gave under 1 eV, HSE06 missed the measured gap by 0.2 eV on average.", "The remaining notes are on the crystal's structure and ground state.", "In r²SCAN+rVV10, a gap as narrow as this crystal's is often half the real one, or less."]}, "run_times": {"this_property": ["HSE06 single point with band energies (4 atoms, 200 k-points, bands at 1 k-point): 15 s on 16 vCPUs (AMD EPYC).", "r²SCAN+rVV10 single point with independent-particle optics, 2 runs (4 atoms, 450 k-points): 10 s (1 k-point for the optics, 6 empty bands) and 59 s (18 empty bands) on 4 vCPUs (AMD EPYC).", "Together these used 8.6 vCPU-minutes."]}}